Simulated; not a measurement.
{"formula": "Hf2CoCuSn2", "space_group": "P3m1", "property": "optical response and colour of a metal", "method": {"name": "r²SCAN", "program": "dft", "known_error": "In our tests on 21 metals, its reflectance near 633 nm missed the measured one by 4 percentage points in the median, but by 19 to 28 in copper, TiN and AuAl₂, and in an earlier test by 38 in VN."}, "notes": ["The spectrum is that of independent particles, without local fields or spin–orbit coupling. The free electrons' damping isn't calculated, but taken as 0.1 eV. The transitions between bands are smeared by 0.1 eV, and their lifetimes, which would smooth peaks and dips, are left out.", "A reflectance is a flat surface's at normal incidence, and the colour is that of its mirror reflection in daylight. They and ε are means over polarisations. The film is free-standing and has that mean ε, and the sunlight is AM1.5G. The sphere is far smaller than the wavelength, and a value for a range is a mean over photon energy.", "The remaining notes are on the crystal's structure and ground state.", "r²SCAN puts the magnetic metals Cr, Fe and Co too low in energy beside many of their compounds, so one that has been made can seem unstable, most of all where that element is among its competing phases."], "caution": "Some of these results are doubtful; see the notes after them.", "values": {"unscreened_plasma_energy_of_free_electrons_eV": null, "polarisation_of_plasmon_and_onset": "none, as they are those of the mean ε", "lowest_plasmon_eV": null, "interband_onset_eV": 0.47, "reflectance_percent": {"450 nm": 49, "550 nm": 49, "633 nm": 47, "650 nm": 48}, "permittivity_at_633_nm": {"ε1": 12, "ε2": 19}, "interband_ε2": {"0.5 eV": 1.4, "0.75 eV": 7.4, "1 eV": 31, "1.25 eV": 31, "1.5 eV": 22, "2 eV": 19, "3 eV": 16, "5 eV": 11}, "colour_CIELAB": {"L*": 75, "a*": -1, "b*": -1, "C*": 1}, "sunlight_absorbed_by_an_opaque_piece_percent": 49, "daylight_through_a_10_nm_film_percent": 21, "width_of_hyperbolic_range_eV": 0.0, "absorption_of_a_small_sphere_in_water_um2_per_um3": {"400 to 700 nm": 10, "700 to 1350 nm": 3.5}, "mean_interband_ε2_from_800_to_2500_nm": 20}, "structure": {"cell": {"a": 4.316, "c": 6.784}, "sites": [["Hf", "1a", 0, 0, 0], ["Hf", "1a", 0, 0, 0.479], ["Co", "1b", "1/3", "2/3", 0.1361], ["Cu", "1c", "2/3", "1/3", 0.6401], ["Sn", "1b", "1/3", "2/3", 0.7513], ["Sn", "1c", "2/3", "1/3", 0.2411]], "relaxed_in": "r²SCAN", "starting_structure": "a calculated one from the Materials Project"}, "ground_state": {"method": "r²SCAN", "program": "dft", "energy_above_hull_meV_per_atom": 9, "magnetic_order": "none"}, "notes_on_the_results": {"notes": ["In this method it is a semimetal, whose few free carriers depend on how the Fermi level is smeared. Their plasma energy comes out about 1.1 eV (1.2 across c and 0.7 along c), which is too rough to count as a value, and the plasmon gets none either.", "Up to 8 eV, the mean ε₂ of the transitions between bands has a local peak of 32 at 1.2 eV. It first reaches 1 at 0.47 eV.", "At 633 nm, depending on the polarisation, it reflects 46% across c and 51% along c, a contrast of 5 points.", "The absorption of a small sphere of it in water has no strong, clear peak between 0.5 and 5 eV, but rises to 46 μm² per μm³ by 5 eV. The sphere's plasmon needs ε₁ near −3.5 and a small ε₂.", "From 4.99 eV to 5.27 eV, ε₁ is negative for one polarisation and positive for another, and that is the widest of several such stretches. But to count as hyperbolic it has to be larger in size than ε₂ in both, and no such range is 0.05 eV wide. Within that stretch it comes nearest at 5.12 eV, where ε is −1.7 + 11i across c and 0.62 + 10i along c.", "The remaining notes are on the crystal's structure and ground state.", "The ground state's bands, in r²SCAN, touch or overlap only slightly, and that functional can close a real gap."]}, "run_times": {"this_property": ["r²SCAN single point with independent-particle optics (6 atoms, 700 k-points, 106 bands, k·p interpolation between the k-points): 76 s on 4 vCPUs (AMD EPYC)."]}}